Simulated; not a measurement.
{"formula": "MgFeCo2C", "space_group": "C2/m", "property": "magnetic moments under pressure", "method": {"name": "r²SCAN, from cells of slightly less and more volume with the shape and atoms relaxed, at 0 K", "program": "dft", "known_error": "In our tests of r²SCAN on three strongly magnetic metals, the net moment's fall with pressure was within 12% of the measured one in two of them, but three times too small in YFe₂, and in 29 crystals whose d ln m/d ln V was 1 or more, another meta-GGA found no magnetic order in half, and typically differed by a factor of two in the rest."}, "notes": ["The remaining notes are on the crystal's structure and ground state.", "r²SCAN puts the magnetic metals Cr, Fe and Co too low in energy beside many of their compounds, so one that has been made can seem unstable, most of all where that element is among its competing phases.", "r²SCAN can give a metal moments that are too large, or that the real one lacks, and can choose the wrong order."], "structure": {"cell": {"a": 5.4, "b": 5.48, "c": 3.832, "beta": 93.09}, "sites": [["Mg", "2a", 0, 0, 0], ["Fe", "2b", 0, 0.5, 0], ["Co", "4f", 0.25, 0.25, 0.5], ["C", "2d", 0, 0.5, 0.5]], "relaxed_in": "r²SCAN", "starting_structure": "a calculated one from the Alexandria database"}, "values": {"log_moment_slope_with_log_volume": 1.33, "hydrostatic_bulk_modulus_GPa": 140}, "ground_state": {"method": "r²SCAN", "program": "dft", "energy_above_hull_meV_per_atom": 164, "magnetic_order": "antiferromagnetic"}, "notes_on_the_results": {"notes": ["With 2% less and more volume (steps of 0.02 in ln V), and the shape and atoms relaxed, in the same magnetic order, the pressure changes by +2.92 and −2.69 GPa, which is a bulk modulus of 140 GPa. Each 1% of volume changes a by 0.36%, b by 0.30% and c by 0.34%, and the angles too.", "The integral of the spin density's size, which is 1.13 μB per atom, changes by −2.76% when squeezed and by +2.57% when stretched, so d ln m/d ln V is 1.33.", "The remaining notes are on the crystal's structure and ground state.", "The crystal's relaxation began in space group P4/mmm with 5 atoms in the primitive cell, and didn't keep that symmetry."]}, "run_times": {"this_property": ["r²SCAN relaxation in a fixed cell, 7 runs (10 atoms, 810 k-points, spin-polarised, 1 step): 18 to 30 s each on 16 vCPUs (Intel Xeon), summing to 2.9 min."]}}